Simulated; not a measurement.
{"formula": "CuNiSe3", "space_group": "C2/m", "property": "relaxed structure and formation energy", "method": {"name": "r²SCAN", "program": "dft", "known_error": "On compounds other than oxides and halides in our tests, it missed measured formation enthalpies by 0.06 eV per atom and volumes by 1.6% on average. Its competing phases and elements may have used any of our builds. Put on one zero, their energies agreed within 0.13 meV per atom in nine of ten, but about one magnetic run in fifty ended in another state."}, "notes": ["A learned potential took the relaxation's first steps, and DFT finished it. No distortion of lower symmetry was looked for, except any that an order of spins or orbitals brings, so the crystal may be unstable against one.", "The hull is built from a list of measured and predicted phases of these elements, in the same method. Most of those were relaxed by a learned potential and then loosely by DFT, which in a few left the potential's cell as it was.", "In our tests the cohesive energies of 22 transition metals missed by 0.4 eV per atom on average, and a compound carries its elements' errors in proportion.", "The states at the Fermi level are averaged over about 0.1 eV.", "A label such as Se1 counts that element's sites, in the structure's order.", "The formation energy is relative to fcc Cu, ferromagnetic fcc Ni and trigonal Se.", "Our list of phases has no other structure of this formula, so none was compared."], "values": {"formation_energy_eV_per_atom": -0.221, "energy_above_hull_meV_per_atom": 55, "cohesive_energy_eV_per_atom": 3.45, "band_gap_eV": 0.0, "states_at_fermi_level_per_eV_per_atom": 0.34, "unenhanced_sommerfeld_coefficient_mJ_per_K2_per_mol_of_atoms": 0.81, "density_g_per_cm3": 6.39, "volume_Å3_per_atom": 18.67, "magnetic_order": "none", "dimensions_of_bonding": 3, "is_polar": false, "nearest_neighbours_Å": {"Cu–Se": 2.34, "Ni–Se": 2.37}, "neighbours": {"Cu": "4 Se (1 at 2.34, 2 at 2.36 and 1 at 2.40 Å) and 2 Cu at 2.66 Å [CuSe₄ tetrahedron, angles 101 to 113°]", "Ni": "6 Se at 2.37 to 2.43 Å [NiSe₆ octahedron, angles 81 to 99°]", "Se1": "1 Cu at 2.34 Å and 2 Ni at 2.43 Å", "Se2": "3 Ni (1 at 2.37 and 2 at 2.39 Å)", "Se3": "3 Cu (2 at 2.36 and 1 at 2.40 Å) and 1 Ni at 2.40 Å"}, "shortest_distances_of_other_pairs_Å": {"Ni–Ni": 3.55, "Cu–Ni": 3.97}, "lowest_mixture_of_other_formulas": [{"formula": "CuNi2Se4", "space_group": "Fd-3m", "share_of_atoms": 0.7, "formation_energy_eV_per_atom": -0.337, "structure_is_from": "Alexandria"}, {"formula": "CuSe", "space_group": "P-3m1", "share_of_atoms": 0.2, "formation_energy_eV_per_atom": -0.203, "structure_is_from": "our own calculations"}, {"formula": "Se", "share_of_atoms": 0.1}], "energy_above_that_mixture_meV_per_atom": 55}, "structure": {"cell": {"a": 11.403, "b": 3.643, "c": 9.79, "beta": 113.37}, "sites": [["Cu", "4i", 0.1583, 0, 0.4432], ["Ni", "4i", 0.3464, 0, 0.1615], ["Se", "4i", -0.0029, 0, 0.2035], ["Se", "4i", 0.3013, 0, 0.9031], ["Se", "4i", 0.3564, 0, 0.4108]], "relaxed_in": "r²SCAN", "before_relaxation": {"source": "a calculated one from the Alexandria database", "space_group": "C2/m", "cell": {"a": 11.223, "b": 3.689, "c": 9.701, "beta": 111.79}, "sites": [["Cu", "4i", 0.1599, 0, 0.4443], ["Ni", "4i", 0.3556, 0, 0.1598], ["Se", "4i", 0.0091, 0, 0.1971], ["Se", "4i", 0.2954, 0, 0.8967], ["Se", "4i", 0.3664, 0, 0.4124]]}}, "notes_on_the_results": {"notes": ["Through its 4 Se, Cu shares edges with 2 Cu, and corners with 2 Cu (Cu–Se–Cu 101°) and 5 Ni. Through its 6 Se, Ni shares edges with 4 Ni, and corners with 5 Cu.", "No lower state came from starting with parallel or opposed spins."]}, "run_times": {"relaxation_and_ground_state": ["The learned potential PET-OMat, first guess at the structure, which DFT may not use (10 atoms): 7 s on 4 vCPUs (Intel Xeon).", "r²SCAN single point, 3 runs (10 atoms): from 19 s to 26 s (both of those: 288 k-points, light settings) on 4 vCPUs (AMD EPYC), summing to 67 s.", "r²SCAN single point, 9 runs: from 12 s (10 atoms, 288 k-points, spin-polarised, light settings) to 45 s (20 atoms, 144 k-points, spin-polarised, light settings) on 16 vCPUs (AMD EPYC), summing to 3.5 min.", "r²SCAN relaxation (10 atoms, 240 k-points, 8 steps): 20 s on 16 vCPUs (AMD EPYC).", "r²SCAN single point with band energies (10 atoms, 288 k-points, bands at 346 k-points): 17 s on 16 vCPUs (AMD EPYC).", "Together these used 72 vCPU-minutes."]}}